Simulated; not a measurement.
{"formula": "LiF", "space_group": "Fm-3m", "property": "relaxed structure and ground state", "method": {"name": "r²SCAN", "program": "ABINIT 10.8.3", "in_general": "The crystal is relaxed with density functional theory in ABINIT, a plane-wave PAW code, using r²SCAN, a meta-GGA functional, with spin. DFT starts from a learned potential's guess (PET-MAD or PET-OMat) where that lies near the starting structure, and from the starting structure too where the guess goes far. A few collinear magnetic orders are tried wherever a moment survives, and the relaxation keeps the starting symmetry unless such an order lowers it. All this is at 0 K, for perfectly ordered crystals, without zero-point energy, spin–orbit coupling, a Hubbard U or long-range dispersion forces. ABINIT's PAW files are the JTH set, which was made with PBE.", "caveats": ["With this program's PAW files, the formation energies of some oxides, nitrides and fluorides lay 0.04 to 0.07 eV per atom from another program's in tests."]}, "values": {"volume_Å3_per_atom": 8.0, "density_g_per_cm3": 2.69, "formation_energy_eV_per_atom": -3.168, "band_gap_eV": 10.24, "least_direct_gap_eV": 10.24, "magnetic_order": "none"}, "structure": {"cell": {"a": 4}, "sites": [["Li", "4a", 0, 0, 0], ["F", "4b", 0.5, 0.5, 0.5]], "relaxed_in": "r²SCAN", "starting_structure": "a measured one from the Crystallography Open Database", "before_relaxation": {"space_group": "Fm-3m", "cell": {"a": 4.028}, "sites": [["Li", "4a", 0, 0, 0], ["F", "4b", 0.5, 0.5, 0.5]]}}, "measured": ["Measured at an unlisted temperature: a = 4.028 Å (Ott, Zeitschrift für Kristallographie, 1926; COD 1010990). Cells that old were often given in kX units, and so may be 0.2% too short. The relaxed volume is 2.1% smaller."], "notes_on_the_results": {"notes": ["Relaxed LiF: space group Fm-3m, 2 atoms in the primitive cell, 8.00 Å³ per atom, 2.69 g/cm³", "Neighbours: Li has 6 F at 2.00 Å [LiF₆ octahedron]. F has 6 Li at 2.00 Å. The shortest Li–Li distance is 2.83 Å.", "Formation energy: −3.168 eV per atom, from bcc Li (space group Im-3m) and F₂ molecules.", "Magnetism: no moments survive from a start with parallel spins.", "Band gap (r²SCAN): 10.24 eV, direct, at Γ."]}, "run_times": {"this_calculation": ["ABINIT, r²SCAN single point, 2 runs (2 atoms): 20 s (11×11×11 k-mesh) and 27 s (7×7×7 k-mesh, spin-polarised, light settings) on 16 vCPUs (AMD EPYC).", "The learned potential PET-OMat, finite-difference Hessian to precondition DFT's relaxation (2 atoms): 8 s on 4 vCPUs (Intel Xeon).", "ABINIT, r²SCAN relaxation (2 atoms, 7×7×7 k-mesh, 2 steps): 31 min on 16 vCPUs (AMD EPYC).", "ABINIT, r²SCAN single point with band energies (2 atoms, 8×8×8 k-mesh, bands at 141 k-points): 25 s on 16 vCPUs (AMD EPYC).", "Together these used 8.5 vCPU-hours."]}}